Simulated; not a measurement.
{"formula": "La4IrTe3", "space_group": "P2/c", "property": "Mössbauer parameters", "of": {"nucleus": "193Ir"}, "method": {"name": "r²SCAN+rVV10", "program": "dft", "known_error": "These runs use the DFT code's usual PAW data, as the ground state did."}, "notes": ["The hyperfine field rests on the calculated magnetic order, leaves out its orbital and dipolar parts, which can be as large, and isn't given as a value. It has hardly been tested at this nucleus, and may be several times off.", "Spin–orbit coupling is left out, which can move the gradients at and beside Ir and Te. In our tests it moved some heavy elements' by next to nothing, and Bi's in Bi₂Se₃ by over half.", "The gradients are those of the magnetic state, whose order, uneven filling of the orbitals or slight distortion can give a site a gradient or an asymmetry that the structure's symmetry forbids."], "caution": "The crystal's structure or ground state is in some doubt; see the notes after the results.", "values": {"sites": {"Ir": {"isomer_shift_mm_per_s": 3.49, "quadrupole_splitting_mm_per_s": 5.57, "Vzz_1e21_V_per_m2": 36.0, "asymmetry": 0.13, "Vzz_axis": "towards a neighbouring La", "contact_hyperfine_field_T": null}}}, "structure": {"cell": {"a": 7.986, "b": 9.138, "c": 7.617, "beta": 108.96}, "sites": [["La", "4g", 0.2085, 0.1117, 0.0157], ["La", "4g", 0.234, 0.347, 0.4785], ["Ir", "2e", 0, 0.1244, 0.25], ["Te", "2e", 0, 0.6177, 0.25], ["Te", "2f", 0.5, 0.3842, 0.25], ["Te", "2f", 0.5, 0.8785, 0.25]], "relaxed_in": "r²SCAN+rVV10", "starting_structure": "a guess, made by putting other elements into another crystal's structure, and relaxing or resizing it with learned potentials"}, "ground_state": {"method": "r²SCAN+rVV10", "program": "dft", "energy_above_hull_meV_per_atom": 6, "magnetic_order": "ferromagnetic", "kind_of_order_is_decided_in_this_method": false}, "notes_on_the_results": {"notes": ["The parameters are for atoms at rest. Velocities are for the γ ray of 73 keV. The splitting has the sign of eQVzz, for the ground level's tabulated quadrupole moment Q of +751 mb (Stone, IAEA, INDC(NDS)-0833, 2021).", "At Ir the calculation gives a contact hyperfine field of −29.9 T, counted as positive along the crystal's net spin moment.", "By Löwdin's projections in the DFT code, Ir's d orbitals hold 8.04 electrons, and dxy + dx²−y² − (dxz + dyz)/2 − dz² is +0.02, with z along the axis of Vzz. These counts move charge from anions to cations, so they compare only between sites with like neighbours, and to about 0.03 electron. A positive imbalance makes Vzz more positive, but uneven p orbitals, which aren't counted, often outweigh it.", "The isomer shift is against Ir metal, from the density at the nucleus by a straight line that is fitted to the measured shifts of 7 sites. So few sites make the known error itself unsure, and five of them are complex ions, which we calculated in salts of our own choice.", "The remaining notes are on the crystal's structure and ground state.", "Learned potentials relaxed some other structures of this formula and put them higher, and DFT didn't calculate them, so one may still be lower.", "The magnetic order is undecided, since a rougher run with opposed spins, which are slight within the atomic spheres, ended near or below parallel spins and wasn't followed up. DFT often gives a metal weak moments that the real one lacks, so this one's may not be real."]}, "run_times": {"this_property": ["r²SCAN+rVV10 single point with electric field gradients (16 atoms, 392 k-points, spin-polarised): 7.6 min on 16 vCPUs (Intel Xeon).", "r²SCAN+rVV10 single point with electric field gradients on a coarser k-mesh as a check (16 atoms, 180 k-points, spin-polarised): 6.0 min on 16 vCPUs (Intel Xeon).", "r²SCAN+rVV10 single point (16 atoms, 180 k-points, spin-polarised): 4.7 min on 16 vCPUs (Intel Xeon).", "Together these used 4.9 vCPU-hours."]}}